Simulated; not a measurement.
{"material": "amorphous SiO₂/largely crystalline HfO₂ with an oxide layer of 50% Al and 50% Be, at 3.6×10¹⁴ cations/cm²", "family": "thinner and thicker dipole layers between amorphous silica and largely crystalline hafnia", "design": {"dopant": "Be", "codopant": "Al", "share": 50, "cations": 4}, "added_cations_1e14_per_cm2": {"Al": 1.81, "Be": 1.81}, "method": "Learned potentials made this structure. NEP89 quenched the two films, and PET-MAD relaxed them, and then, with every mass set to 25 u, melted the middle of the stack at 5000 K, held it at 3200 K for 4.5 ps, cooled it to 1400 K in 9 ps and then to 100 K, and relaxed it. r²SCAN at 500 eV (PAW, Γ point, dipole correction) then relaxed it for up to 12 steps, towards 0.12 eV/Å. Atoms tagged 0 stayed where the potentials put them, and those tagged 2 moved as one body. The undoped stacks' and crystalline oxides' values were calculated beforehand in the DFT code, with the same PAW files. A threshold shift is the vacuum step of a blank, which is the same stack with a layer of HfO₂, less this stack's. The blank's layer has as many cations as this one. What HSE06 adds to the blank is taken from a blank with eight. No cell was tested for whether bonds still join the silica to the hafnia.", "check_against_measurements": "At this dose the method failed its check. With La, Al and Y, mean shifts from the blank were 0.165 V off, where predicting no shift gives 0.166, though the three came out in the measured order. From the stack with no layer, which wasn't the check's zero, they were 0.05 V off. The measured values were interpolated or scaled from other doses, and the other elements and quantities are unchecked at this one. Measured with Al alone, in other stacks: +40 mV for each 10¹⁴/cm² (Suarez-Segovia et al., IEEE Electron Device Letters), and +0.12 V for 0.56 nm of its oxide (Zheng et al., IEEE Transactions on Electron Devices, 2022). No measured shift was compared for Be.", "limits": "There is no silicon channel, gate metal or fixed charge, and the layer was put at the interface by hand. The potentials have no explicit long-range electrostatics. PET-MAD's energies favour large dipoles more than r²SCAN's do, so it probably exaggerates differences between layers. The slab's free faces can set its gap. The melt's height is fixed by an assumed volume for each oxide, which the added thickness mostly repeats.", "note": "This is one small glass. Its step scatters from glass to glass by 0.6 to 1.2 V, depending on the layer, so only the mean of many is a prediction. A state's shares are as the DFT code divides it among the atoms, and another division would give other shares.", "zero_of_the_shifts": "The blank only adds HfO₂ to HfO₂, which should shift nothing, yet its vacuum step lies 0.21 ± 0.05 V from that of the stack with no layer, for an unknown cause. So the zero of these shifts is unsure by about that much, and those from the blank were mostly more negative than the measured ones.", "threshold_shift_of_all_cells_V": {"mean": 0.135, "standard_error": 0.071, "cells": 126, "mean_from_the_stack_with_no_layer": 0.341}, "r2SCAN": {"vacuum_step_hafnia_less_silica_eV": -0.139, "slab_gap_eV": 4.018, "highest_filled_state_shares": {"O": 0.95, "Si": 0.0, "Hf": 0.05, "Al": 0.0, "Be": 0.0}, "lowest_empty_state_shares": {"O": 0.58, "Si": 0.14, "Hf": 0.27, "Al": 0.01, "Be": 0.01}, "threshold_shift_V": -1.29, "largest_force_left_eV_per_angstrom": 0.154, "dopants": {"Al": {"effective_coordination_number": 4.42, "oxygen_bond_angstrom": 1.809, "share_of_its_oxygens_on_Si": 0.44, "share_of_its_oxygens_on_Hf": 0.78}, "Be": {"effective_coordination_number": 3.67, "oxygen_bond_angstrom": 1.619, "share_of_its_oxygens_on_Si": 0.25, "share_of_its_oxygens_on_Hf": 1.0}}, "Si_O_Si_bridges": 42, "oxygens_on_one_Si": 11, "O_O_bonds": 0}, "structure_from_the_learned_potentials": {"cell_angstrom": [10.5, 10.5, 27.0], "elements": "O O O O O Si Si O O O O O O O Si O O Si O O O Si Si Si Si O O Si O O O Si O Si O O O O O O O Si O O O Si O Si O O Si Si O O Si O Si O O Si Si O O O Si O Si O O Si O Si O O O O Hf Hf O Hf Hf O O O O O O O O Hf O O Hf Hf O Hf O Hf Hf O O O Hf O Hf Hf O Hf O Hf O O O O Hf O Hf Hf O Hf O Hf O Hf O O O O O O O O O O O O O O O Hf Hf Hf O O O Al O Al O O Be Be O", "tags": "000100001100000111100001011101001111100100100110101111101101001110011110211212212211111222212122211111211222112122121222111211122212112221212112111111111", "positions_angstrom": [[8.595, 2.858, 5.244], [7.49, 2.323, 7.554], [4.572, 2.184, 7.838], [7.728, 8.754, 15.263], [8.938, 7.068, 8.495], [7.246, 3.088, 6.145], [4.482, 1.883, 6.249], [7.182, 4.684, 6.428], [7.725, 3.059, 11.598], [5.005, 10.396, 9.259], [0.291, 10.341, 7.908], [3.583, 8.041, 5.792], [9.866, 8.601, 6.202], [5.073, 6.066, 6.356], [10.054, 2.414, 5.846], [9.914, 4.548, 11.509], [1.605, 5.483, 12.093], [4.626, 1.483, 9.369], [3.157, 1.185, 10.237], [5.875, 2.416, 5.565], [7.478, 7.368, 6.394], [3.532, 6.531, 6.396], [8.811, 2.454, 8.476], [1.847, 8.183, 13.981], [6.568, 6.095, 6.931], [8.718, 3.808, 9.315], [3.14, 8.672, 10.649], [2.585, 1.609, 11.762], [2.935, 6.519, 7.917], [3.337, 5.059, 10.096], [10.207, 0.818, 5.508], [3.209, 9.513, 6.38], [2.687, 3.201, 11.718], [10.038, 8.658, 11.732], [1.786, 8.922, 15.512], [10.142, 2.903, 13.713], [9.077, 1.178, 9.376], [2.65, 5.409, 5.582], [6.499, 6.269, 8.552], [5.602, 2.185, 10.454], [4.184, 0.282, 6.004], [2.167, 3.931, 6.123], [0.896, 5.615, 9.496], [8.343, 9.506, 8.021], [10.048, 2.59, 7.456], [7.653, 6.823, 9.53], [3.47, 1.154, 13.095], [9.527, 10.202, 8.918], [7.778, 5.725, 10.722], [0.786, 3.398, 5.42], [3.062, 4.752, 11.68], [10.487, 1.352, 13.442], [10.049, 9.512, 10.328], [4.102, 5.19, 12.789], [0.4, 5.743, 11.007], [2.064, 4.099, 7.758], [3.676, 9.473, 9.477], [3.398, 8.138, 13.544], [1.741, 9.798, 5.784], [8.454, 4.256, 10.832], [8.673, 8.107, 7.226], [3.147, 9.31, 7.982], [10.213, 7.139, 11.237], [5.798, 9.242, 12.121], [7.192, 9.267, 11.389], [3.262, 2.797, 5.719], [2.335, 5.307, 8.828], [7.197, 8.24, 10.137], [7.392, 0.338, 10.998], [6.773, 1.732, 11.56], [8.498, 8.764, 12.294], [0.245, 10.005, 6.318], [3.902, 2.91, 21.689], [5.16, 2.92, 17.98], [9.291, 0.444, 15.887], [1.46, 2.909, 21.75], [8.692, 1.097, 17.67], [2.609, 4.658, 21.324], [9.109, 8.158, 19.735], [3.45, 9.004, 17.188], [0.021, 6.408, 20.225], [9.15, 9.913, 21.686], [3.922, 5.155, 16.292], [4.66, 2.128, 15.181], [5.408, 10.226, 14.611], [9.16, 5.868, 14.063], [9.115, 0.546, 13.326], [9.149, 2.912, 21.688], [6.708, 2.91, 21.743], [2.608, 1.158, 21.323], [6.389, 1.161, 19.925], [2.039, 3.63, 14.605], [7.855, 4.66, 21.317], [2.693, 1.864, 14.936], [1.46, 9.906, 21.748], [0.023, 2.91, 20.22], [9.112, 1.166, 19.732], [9.32, 4.574, 17.634], [5.08, 1.215, 16.995], [6.994, 1.189, 16.346], [2.515, 7.168, 17.619], [5.015, 9.92, 17.978], [2.608, 8.157, 21.326], [0.936, 0.759, 14.71], [0.342, 4.694, 14.047], [5.271, 6.41, 20.215], [6.385, 4.661, 19.926], [7.856, 8.159, 21.318], [7.786, 9.875, 18.088], [7.612, 0.131, 14.688], [3.861, 1.161, 19.738], [10.225, 6.481, 18.129], [6.709, 6.411, 21.741], [3.902, 9.913, 21.695], [0.929, 6.813, 16.507], [3.86, 8.164, 19.738], [8.714, 8.241, 17.682], [7.858, 1.161, 21.315], [1.137, 1.159, 19.934], [0.024, 9.908, 20.219], [5.912, 7.29, 13.878], [4.435, 6.075, 14.559], [3.101, 0.53, 16.554], [5.271, 2.91, 20.216], [0.162, 4.955, 16.088], [7.897, 6.47, 16.933], [7.648, 3.702, 17.258], [1.135, 4.661, 19.938], [1.462, 6.408, 21.756], [3.904, 6.41, 21.692], [10.454, 10.037, 17.908], [6.71, 9.911, 21.743], [5.238, 6.296, 18.111], [10.084, 2.785, 18.035], [9.106, 4.666, 19.733], [3.858, 4.664, 19.736], [9.15, 6.409, 21.697], [4.338, 7.721, 16.034], [1.137, 8.154, 19.937], [5.855, 4.669, 17.168], [5.27, 9.911, 20.22], [7.627, 6.756, 14.905], [6.203, 5.233, 15.215], [6.387, 8.161, 19.926], [10.066, 8.237, 16.153], [5.051, 8.818, 13.598], [6.357, 1.493, 13.103], [0.284, 9.972, 16.069], [0.707, 8.78, 12.935], [1.042, 1.216, 12.133], [3.922, 6.432, 17.234], [5.059, 1.153, 13.898], [1.538, 6.624, 14.483]]}, "structure_after_r2SCAN": {"cell_angstrom": [10.5, 10.5, 27.0], "elements": "O O O O O Si Si O O O O O O O Si O O Si O O O Si Si Si Si O O Si O O O Si O Si O O O O O O O Si O O O Si O Si O O Si Si O O Si O Si O O Si Si O O O Si O Si O O Si O Si O O O O Hf Hf O Hf Hf O O O O O O O O Hf O O Hf Hf O Hf O Hf Hf O O O Hf O Hf Hf O Hf O Hf O O O O Hf O Hf Hf O Hf O Hf O Hf O O O O O O O O O O O O O O O Hf Hf Hf O O O Al O Al O O Be Be O", "tags": "000100001100000111100001011101001111100100100110101111101101001110011110211212212211111222212122211111211222112122121222111211122212112221212112111111111", "positions_angstrom": [[8.595, 2.858, 5.244], [7.49, 2.323, 7.554], [4.572, 2.184, 7.838], [7.531, 8.955, 15.366], [8.938, 7.068, 8.495], [7.246, 3.088, 6.145], [4.482, 1.883, 6.249], [7.182, 4.684, 6.428], [7.711, 3.086, 11.541], [4.964, 10.414, 9.274], [0.291, 10.341, 7.908], [3.583, 8.041, 5.792], [9.866, 8.601, 6.202], [5.073, 6.066, 6.356], [10.054, 2.414, 5.846], [9.928, 4.57, 11.43], [1.601, 5.528, 12.008], [4.584, 1.5, 9.355], [3.08, 1.228, 10.141], [5.875, 2.416, 5.565], [7.478, 7.368, 6.394], [3.532, 6.531, 6.396], [8.811, 2.454, 8.476], [1.817, 8.303, 13.817], [6.568, 6.095, 6.931], [8.709, 3.832, 9.276], [2.97, 8.774, 10.64], [2.468, 1.656, 11.656], [2.935, 6.519, 7.917], [3.357, 5.072, 10.053], [10.207, 0.818, 5.508], [3.209, 9.513, 6.38], [2.662, 3.236, 11.628], [9.959, 8.681, 11.71], [1.743, 9.051, 15.337], [9.99, 3.018, 13.629], [9.097, 1.186, 9.373], [2.65, 5.409, 5.582], [6.499, 6.269, 8.552], [5.554, 2.232, 10.413], [4.184, 0.282, 6.004], [2.167, 3.931, 6.123], [0.892, 5.679, 9.444], [8.343, 9.506, 8.021], [10.048, 2.59, 7.456], [7.644, 6.842, 9.524], [3.337, 1.155, 12.965], [9.527, 10.202, 8.918], [7.771, 5.746, 10.71], [0.786, 3.398, 5.42], [3.05, 4.779, 11.627], [10.328, 1.48, 13.296], [9.998, 9.511, 10.311], [4.119, 5.239, 12.682], [0.385, 5.796, 10.948], [2.064, 4.099, 7.758], [3.605, 9.532, 9.49], [3.346, 8.253, 13.34], [1.741, 9.798, 5.784], [8.45, 4.281, 10.794], [8.673, 8.107, 7.226], [3.147, 9.31, 7.982], [10.15, 7.156, 11.232], [5.69, 9.366, 11.951], [7.13, 9.329, 11.318], [3.262, 2.797, 5.719], [2.335, 5.307, 8.828], [7.178, 8.265, 10.097], [7.368, 0.395, 10.926], [6.734, 1.782, 11.498], [8.408, 8.796, 12.27], [0.245, 10.005, 6.318], [3.857, 3.222, 21.364], [5.126, 3.231, 17.728], [9.167, 0.719, 15.794], [1.416, 3.221, 21.424], [8.444, 1.675, 17.404], [2.565, 4.97, 20.998], [9.065, 8.47, 19.41], [3.398, 9.134, 17.05], [-0.023, 6.72, 19.9], [9.106, 10.226, 21.36], [3.973, 5.294, 16.089], [4.499, 2.239, 14.993], [5.289, 10.338, 14.461], [9.105, 5.996, 13.867], [8.97, 0.647, 13.21], [9.105, 3.225, 21.362], [6.664, 3.223, 21.417], [2.564, 1.47, 20.998], [6.345, 1.473, 19.599], [1.924, 3.705, 14.446], [7.811, 4.972, 20.991], [2.553, 1.94, 14.794], [1.416, 10.219, 21.423], [-0.022, 3.222, 19.894], [9.068, 1.479, 19.406], [9.262, 4.889, 17.356], [4.878, 1.471, 16.877], [6.769, 1.445, 16.125], [2.461, 7.277, 17.398], [4.985, 10.129, 17.709], [2.564, 8.469, 21.0], [0.798, 0.834, 14.514], [0.286, 4.806, 13.904], [5.226, 6.723, 19.89], [6.341, 4.973, 19.6], [7.812, 8.472, 20.992], [7.804, 10.309, 17.901], [7.452, 0.3, 14.618], [3.817, 1.473, 19.412], [10.14, 6.796, 17.831], [6.665, 6.723, 21.415], [3.858, 10.225, 21.369], [0.85, 7.09, 16.274], [3.816, 8.476, 19.413], [8.657, 8.692, 17.371], [7.814, 1.473, 20.989], [1.093, 1.472, 19.608], [-0.02, 10.22, 19.893], [5.921, 7.486, 13.708], [4.46, 6.24, 14.385], [2.944, 0.702, 16.451], [5.227, 3.222, 19.891], [0.162, 5.191, 15.893], [7.85, 6.506, 16.728], [7.655, 3.749, 17.085], [1.091, 4.973, 19.612], [1.418, 6.72, 21.43], [3.86, 6.723, 21.366], [10.507, 9.914, 17.605], [6.665, 10.223, 21.418], [5.211, 6.606, 17.816], [10.058, 3.082, 17.733], [9.062, 4.978, 19.407], [3.814, 4.976, 19.41], [9.106, 6.722, 21.371], [4.237, 7.884, 15.802], [1.093, 8.467, 19.611], [5.919, 4.956, 16.966], [5.226, 10.223, 19.894], [7.636, 6.96, 14.737], [6.245, 5.418, 14.995], [6.342, 8.474, 19.601], [9.905, 8.413, 15.676], [4.964, 8.954, 13.445], [6.26, 1.58, 13.019], [0.164, 10.131, 15.813], [0.647, 8.912, 12.825], [0.893, 1.364, 11.985], [3.856, 6.581, 16.993], [4.921, 1.243, 13.775], [1.493, 6.756, 14.281]]}, "run_times": ["melt and quench of 2 cells with the learned potential PET-MAD, 64 runs (153 atoms): 2,022 to 5,559 s each on 4 vCPUs (AMD EPYC, Intel Xeon).", "r²SCAN relaxation, 128 runs (153 atoms): 87 to 717 s each on 16 vCPUs (AMD EPYC, Intel Xeon).", "HSE06 single point, 4 runs (153 atoms): 352 to 826 s each on 16 vCPUs (AMD EPYC, Intel Xeon)."]}